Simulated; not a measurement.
{"formula": "Mg4Ta2O9", "space_group": "P-3c1", "property": "a calculation that gave no result", "of": "the optical frequencies, with the atoms that move in each", "method": {"name": "lattice dynamics at Γ, starting from the crystal as relaxed in AM05", "program": "VASP 6.6.1", "in_general": "The harmonic frequencies at the zone centre of the primitive cell are calculated in the ground state's own method and magnetic order, for a metal or an insulator. They leave out the longitudinal shift, anharmonicity and the rest of the zone, so they can't show that a crystal is stable. Against 15 or more crystals' measurements, r²SCAN's and HSE06's highest frequency was typically 2 or 3% off, more if soft. Our DFT code gives the force constants, or VASP the forces on displaced atoms, from which our own scripts take them. The scripts impose the crystal's symmetry and the acoustic sum rule, and find the modes."}, "notes": ["Its times may leave out other runs that it had begun."], "structure": {"cell": {"a": 5.171, "c": 14.048}, "sites": [["Mg", "4d", "1/3", "2/3", 0.0166], ["Mg", "4d", "1/3", "2/3", 0.3092], ["Ta", "4c", 0, 0, 0.143], ["O", "6f", 0.2874, 0, 0.25], ["O", "12g", 0.0292, 0.3461, 0.9151]], "relaxed_in": "AM05", "starting_structure": "a measured one from the Crystallography Open Database"}, "notes_on_the_results": {"notes": ["VASP's energy converged, but its forces still moved by over 0.0005 eV/Å between restarts, which our script counted as an unconverged SCF. That test of ours is probably too strict here."]}, "run_times": {"this_calculation": ["VASP, AM05 forces in one displaced cell for Γ phonons (30 atoms, 36 k-points): 8.6 min on 16 vCPUs (Intel Xeon).", "VASP, AM05 forces in one displaced cell for Γ phonons, with its SCF unconverged (30 atoms, 36 k-points): 11 min on 16 vCPUs (Intel Xeon).", "Together these used 5.2 vCPU-hours."]}}